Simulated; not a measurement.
{"formula": "CsMgPS4", "space_group": "P2_1/m", "property": "Bader charges", "method": {"name": "r²SCAN+rVV10, with Bader's analysis of the density", "program": "our DFT code", "known_error": "In our tests on over 100 crystals, our DFT code's and VASP's mean charges of an element differed by 0.01 e in the median, and by about 0.3 e at most, in perchlorates, where our DFT code's match a calculation with all the electrons."}, "notes": ["A Bader charge is not an oxidation state: in a salt it's usually smaller, and in an alloy it also counts how the atoms share the space.", "Our own script averages the atoms' charges, and gives any maximum of the density on a bond between two like atoms of a non-metal or metalloid to those atoms.", "The remaining notes are on the crystal's structure and ground state.", "The gap in r²SCAN+rVV10 is typically 20 to 30% too narrow, by our tests."], "structure": {"cell": {"a": 6.054, "b": 6.691, "c": 9.142, "beta": 108.89}, "sites": [["Cs", "2e", 0.2391, 0.25, 0.4372], ["Mg", "2e", 0.2717, 0.25, 0.9546], ["P", "2e", 0.7096, 0.25, 0.8426], ["S", "2e", 0.8994, 0.25, 0.6953], ["S", "2e", 0.9353, 0.25, 0.0612], ["S", "4f", 0.4878, 0.0083, 0.8094]], "relaxed_in": "r²SCAN+rVV10", "starting_structure": "a calculated one from the Alexandria database"}, "values": {"mean_charges_e": {"Cs": 0.83, "Mg": 1.71, "P": 1.63, "S": -1.04}, "mean_basin_volumes_Å3": {"Cs": 37.4, "Mg": 6.3, "P": 9.6, "S": 30.5}}, "ground_state": {"method": "r²SCAN+rVV10", "program": "our DFT code", "energy_above_hull_meV_per_atom": 18, "magnetic_order": "none"}, "run_times": {"this_property": ["Our DFT code, r²SCAN+rVV10 single point with Bader charges (14 atoms, 120 k-points): 10 s on 16 vCPUs (AMD EPYC)."]}}